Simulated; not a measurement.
{"formula": "Sc2CuGe", "space_group": "P2_1/m", "property": "magnetic ground state among collinear orders", "method": {"name": "r²SCAN", "program": "dft", "known_error": "On metals with no moment on V to Ni or in an f shell in our tests, it told rightly whether a magnet has a net moment or is an antiferromagnet in 4 of 7, gave moments to 7 of 18 that have no magnetic order, and made weak magnets' moments several times too large. Its competing phases and elements may have used any of our builds. Put on one zero, their energies agreed within 0.13 meV per atom in nine of ten, but about one magnetic run in fifty ended in another state."}, "notes": ["The moments are spins alone, and a site's is that within a sphere whose radius is about 0.4 of its atom's shortest bond.", "A label such as Sc1 counts that element's sites, in the structure's order.", "The polarisation is averaged over about 0.1 eV."], "caution": "Some of these results are doubtful; see the notes after them.", "structure": {"cell": {"a": 5.485, "b": 4.001, "c": 7.112, "beta": 109.21}, "sites": [["Sc", "2e", 0.202, 0.25, 0.4149], ["Sc", "2e", 0.2078, 0.25, 0.9355], ["Cu", "2e", 0.6433, 0.25, 0.7836], ["Ge", "2e", 0.6544, 0.25, 0.2908]], "relaxed_in": "r²SCAN", "starting_structure": "a calculated one from the Alexandria database"}, "values": {"magnetic_order": "ferromagnetic", "kind_of_order_is_decided_in_this_method": true, "net_moment_μB_per_formula_unit": 0.81, "magnetisation_T": 0.13, "site_moments_μB": {"Sc1": 0.19, "Sc2": 0.21, "Cu": 0.04}, "spin_polarisation_at_fermi_level_percent": 40, "list_of_orders": [{"order": "parallel spins", "energy_meV_per_magnetic_atom": 0}, {"order": "no moments", "energy_meV_per_magnetic_atom": 15.2}]}, "ground_state": {"method": "r²SCAN", "program": "dft", "energy_above_hull_meV_per_atom": 67}, "notes_on_the_results": {"notes": ["By their coarse meshes of k-points, the list's energies can be several meV off.", "DFT often gives a metal weak moments that the real one lacks, so this one's may not be real.", "This is the lowest state found from 25 collinear starts. The list's distances and energies, per Sc, are from rougher runs with fewer k-points, on the structure relaxed from parallel spins. With the two compared states relaxed and with the full k-points, the best other state lies 11.5 meV per Sc higher."]}}